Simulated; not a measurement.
{"formula": "Zr2NiRuBi2", "space_group": "I-42d", "property": "lattice thermal conductivity", "of": {"temperature_K": 600}, "method": {"name": "the phonons' Boltzmann equation with three-phonon, four-phonon and isotope scattering, and wave-like tunnelling between branches, on forces from r²SCAN", "program": "The DFT code, phono3py 4.13 and FourPhonon 1.3, with our own scripts for the force constants", "known_error": "In our test of r²SCAN near 300 K on 44 crystals that are bonded in three dimensions, it lay typically 13% above single crystals' measured values and 50% above polycrystals', and one in ten was off by a factor of 2."}, "notes": ["The crystal is taken as perfectly ordered, and any mixing of its elements on one kind of site, as in a solid solution, would usually lower the conductivity, and greatly if their masses differ widely.", "The conductivity is a mean over directions, for the perfect lattice as it is at 0 K, whether or not that survives to this temperature.", "The force constants were fitted to the forces in 118 randomly displaced supercells, with Born charges found by perturbation theory with r²SCAN.", "The strongest bonds set the cubic forces' share, which says little of a loosely held atom.", "The carriers' medians are weighted by the heat that each mode carries, and that of the free path needn't be the product of the other two. These medians follow whichever modes still carry the heat, so more scattering can raise them.", "Branches are counted from the lowest at each wavevector.", "The phonons' mesh has 810 wavevectors, and a listed mode's share of the heat is that of all its equivalent wavevectors together. The modes nearest Γ also stand for the longer waves that the mesh misses, so their shares, and those of the lowest frequencies, depend on the mesh.", "Tunnelling between branches is in the conductivity, and is left out of the shares of the heat and of the medians.", "Wavevectors q are in the reciprocal axes of the conventional cell.", "The vibrations are calculated without spin–orbit coupling, which can shift them with such heavy atoms.", "The remaining notes are on the crystal's structure and ground state.", "Without spin–orbit coupling, the gap in r²SCAN of a compound of Pb, Bi or Po can be far wider than the real one, as it is in PbTe and Bi₂Te₃."], "structure": {"cell": {"a": 6.333, "c": 12.638}, "sites": [["Zr", "8d", 0.2538, 0.25, 0.125], ["Ni", "4a", 0, 0, 0], ["Ru", "4b", 0, 0, 0.5], ["Bi", "8d", 0.7592, 0.25, 0.125]], "relaxed_in": "r²SCAN", "starting_structure": "a calculated one from the Open Quantum Materials Database"}, "values": {"conductivity_W_per_m_K": 4.9, "conductivity_by_axis_W_per_m_K": {"a": 5.0, "b": 5.0, "c": 4.7}, "isotopically_pure_conductivity_W_per_m_K": 4.9, "conductivity_in_100_nm_grains_W_per_m_K": 3.5, "conductivity_by_axis_within_one_100_nm_grain_W_per_m_K": {"a": 3.5, "b": 3.5, "c": 3.3}, "frequency_below_which_heat_is_carried_in_100_nm_grains_cm-1": {"50%": 62, "90%": 148}, "percent_of_heat_by_the_lowest_three_branches_in_100_nm_grains": 66, "lattice_thermal_diffusivity_mm2_per_s": 2.5, "isochoric_heat_capacity_MJ_per_m3_K": 1.94, "heat_carriers": {"median_free_path_nm": 34, "median_speed_km_per_s": 2.3, "median_lifetime_ps": 14, "percent_of_heat_capacity_that_carries_half_the_heat": 1.8}, "frequency_below_which_heat_is_carried_cm-1": {"50%": 56, "90%": 103}, "percent_of_heat_by_frequency_cm-1": {"0 to 20": 7, "20 to 40": 19, "40 to 60": 30, "60 to 80": 21, "80 to 100": 11, "100 to 120": 4, "120 to 140": 0, "140 to 160": 3, "over 160": 4}, "percent_of_heat_by_branch": {"1": 24, "2": 24, "3": 26, "4": 3, "5": 4, "6": 1, "7 to 36": 18}, "modes_that_carry_the_most_heat": [{"branch": 3, "at": "q = (1/9, 0, 1/5)", "equivalent_wavevectors": 8, "frequency_cm-1": 35, "speed_km_per_s": 4.4, "lifetime_ps": 30, "percent_of_heat": 3.2}, {"branch": 3, "at": "q = (1/9, 1/9, 1/5)", "equivalent_wavevectors": 8, "frequency_cm-1": 43, "speed_km_per_s": 4.2, "lifetime_ps": 34, "percent_of_heat": 3.1}, {"branch": 3, "at": "q = (2/9, 1/9, 1/5)", "equivalent_wavevectors": 16, "frequency_cm-1": 62, "speed_km_per_s": 4.0, "lifetime_ps": 16, "percent_of_heat": 2.2}, {"branch": 3, "at": "q = (1/9, 0, 0)", "equivalent_wavevectors": 4, "frequency_cm-1": 28, "speed_km_per_s": 4.7, "lifetime_ps": 29, "percent_of_heat": 2.1}, {"branch": 3, "at": "q = (1/9, 0, 2/5)", "equivalent_wavevectors": 8, "frequency_cm-1": 54, "speed_km_per_s": 4.2, "lifetime_ps": 22, "percent_of_heat": 1.7}, {"branch": 1, "at": "q = (1/9, 0, 1/5)", "equivalent_wavevectors": 8, "frequency_cm-1": 18, "speed_km_per_s": 2.3, "lifetime_ps": 55, "percent_of_heat": 1.7}, {"branch": 1, "at": "q = (1/9, 0, 0)", "equivalent_wavevectors": 4, "frequency_cm-1": 13, "speed_km_per_s": 2.3, "lifetime_ps": 89, "percent_of_heat": 1.6}, {"branch": 2, "at": "q = (1/9, 0, 0)", "equivalent_wavevectors": 4, "frequency_cm-1": 14, "speed_km_per_s": 2.3, "lifetime_ps": 93, "percent_of_heat": 1.6}], "heat_capacity_weighted_anharmonic_linewidth_percent_of_frequency": 1.3, "cubic_forces_at_classical_thermal_displacements_percent_of_harmonic": 19, "four_phonon_percent_of_heat_carrying_phonons_scattering": 7, "tunnelling_percent_of_conductivity": 6}, "ground_state": {"method": "r²SCAN", "program": "dft", "energy_above_hull_meV_per_atom": 0, "magnetic_order": "none"}, "notes_on_the_results": {"notes": ["The conductivity would be 8% higher without four-phonon scattering, and unchanged in the relaxation-time approximation.", "Our own correction for the longest sound waves, which phono3py's mesh samples poorly, gives 8% of the conductivity.", "The grains' walls are taken to scatter every phonon. The conductivity in grains includes 0.28 W/(m K) of tunnelling, which was calculated again with the walls' scattering added to the modes' widths. The values by axis within one grain include tunnelling.", "Tunnelling isn't calculated again for the mean values without four-phonon scattering and with one isotope of each element, but is held at 0.28 W/(m K).", "By the fitted force constants, the lowest optical mode at Γ is 71 cm⁻¹, with 74% of its kinetic energy on Bi and 26% on Zr; and the lowest mode of the waves that double the cell, at the zone-boundary point q = (0, 0, 1), is 55 cm⁻¹, moving the atoms mostly perpendicular to c, with 62% of its kinetic energy on Bi, 20% on Zr and 12% on Ru. A mode can be low because its atoms are heavy, so these shares needn't show which atom is held most loosely.", "A separate calculation of its harmonic spectrum, by frozen waves, found no imaginary mode at its own wavevectors."]}, "run_times": {"this_property": ["Drawing of randomly displaced supercells: 1 s on 4 vCPUs (Intel Xeon).", "r²SCAN single point, 112 runs: from 8 s (36 atoms, 12 k-points) to 81 s (60 atoms, 12 k-points) on 16 vCPUs (AMD EPYC), summing to 44 min.", "r²SCAN single point, 10 runs (36 atoms, 9 k-points): 34 to 45 s each on 4 vCPUs (AMD EPYC), summing to 6.4 min.", "r²SCAN DFPT permittivity and Born charges with their ground state (12 atoms, 5×5×5 k-mesh, further k-points of its own for the field's response): 49 s on 16 vCPUs (AMD EPYC).", "phono3py and FourPhonon, phonon Boltzmann transport with three-phonon scattering and randomly sampled four-phonon processes, after a fit of force constants to given forces (12 atoms, 810 three-phonon q-points): 3.8 min on 16 vCPUs (AMD EPYC).", "Together these used 13 vCPU-hours."]}}